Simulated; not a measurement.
{"formula": "Ag2GeO4", "space_group": "Fddd", "property": "electric field gradients and quadrupole couplings", "method": {"name": "r²SCAN", "program": "dft", "known_error": "In our tests on 74 crystals, none a known magnet or with a U, 83 quadrupole couplings lay typically 10% from the measured ones, but small ones can be far off, and in four salts with nearly degenerate d orbitals Fe's Mössbauer splittings were mostly 1.6 to 3 times too large."}, "notes": ["The gradients are for atoms at rest. Vzz is the tensor's principal value of largest size. A coupling is the size of eQVzz/h, for the isotope's tabulated quadrupole moment Q (Stone, IAEA, INDC(NDS)-0833, 2021).", "The gradients are those of the magnetic state, whose order, uneven filling of the orbitals or slight distortion can give a site a gradient or an asymmetry that the structure's symmetry forbids. Where it makes a site's atoms differ, the largest is given. An NQR line leaves out the hyperfine field of that order, which would split it.", "The remaining notes are on the crystal's structure and ground state.", "r²SCAN can choose the wrong magnetic order, or give one to a crystal that really has none."], "caution": "Some of these results are doubtful; see the notes after them.", "structure": {"origin_choice": 2, "cell": {"a": 5.96, "b": 10.215, "c": 11.93}, "sites": [["Ag", "16f", 0.125, 0.4713, 0.125], ["Ge", "8a", 0.125, 0.125, 0.125], ["O", "32h", 0.0436, 0.266, 0.4531]], "relaxed_in": "r²SCAN", "starting_structure": "a calculated one from the Alexandria database"}, "values": {"sites": {"Ag": {"Vzz_1e21_V_per_m2": 6.45, "asymmetry": 0.27}, "Ge": {"Vzz_1e21_V_per_m2": -3.02, "asymmetry": 0.94, "isotope": "73Ge", "quadrupole_coupling_size_MHz": 14.3, "highest_NQR_line_MHz": 2.21}, "O": {"Vzz_1e21_V_per_m2": -10.2, "asymmetry": 0.27, "Vzz_axis": "at 85° to its shortest bond (to Ge)", "isotope": "17O", "quadrupole_coupling_size_MHz": 6.34, "highest_NQR_line_MHz": 1.88}}}, "ground_state": {"method": "r²SCAN", "program": "dft", "energy_above_hull_meV_per_atom": 75, "magnetic_order": "antiferromagnetic"}, "notes_on_the_results": {"notes": ["By Löwdin's projections, O's p orbital along the axis of Vzz holds 1.83 electrons, and the two across it 1.60 each on average. These counts move charge from anions to cations, so they compare only between sites with like neighbours, and to about 0.03 electron. In our tests such counts followed large changes of a gradient, but not always those of about 10%.", "Where the asymmetry is near 1, Vzz's sign and axis say little.", "The remaining notes are on the crystal's structure and ground state.", "Without a U, the gap in r²SCAN of a compound with moments on an open d shell can be several times too narrow."]}, "run_times": {"this_property": ["r²SCAN single point with electric field gradients (14 atoms, 240 k-points, spin-polarised): 30 s on 16 vCPUs (AMD EPYC).", "r²SCAN single point (14 atoms, 240 k-points, spin-polarised): 33 s on 16 vCPUs (AMD EPYC).", "Together these used 17 vCPU-minutes."]}}